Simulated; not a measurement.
{"formula": "CaS2O7", "space_group": "P-1", "property": "refractive index and optical absorption", "method": {"name": "r²SCAN by independent particles, moved to HSE06's gap, without excitons, local fields, phonons or spin–orbit coupling", "program": "dft", "known_error": "In our tests on 54 crystals with direct gaps over 1.2 eV, it missed the refractive index measured below the gap by 3% on average, while Abbe numbers were about a quarter too high, and absorption near the edge was often only half the measured."}, "notes": ["The onsets share the error of HSE06's gap. In our tests on 19 crystals other than halides to which it gave over 6 eV, HSE06 missed the measured gap, mostly an edge of absorption, by 0.65 eV on average, and was usually too narrow.", "The remaining notes are on the crystal's structure and ground state.", "The gap in r²SCAN is typically 20 to 30% too narrow, by our tests."], "values": {"refractive_index_at_long_wavelengths": 1.49, "electronic_permittivity": 2.22, "refractive_index_at_589_nm": 1.5, "refractive_index_at_589_nm_by_polarisation": {"at 41° from b": 1.49, "at 34° from c": 1.5, "at 29° from a": 1.51}, "birefringence_at_long_wavelengths": 0.014, "birefringence_at_589_nm": 0.014, "abbe_number": 75, "onset_of_direct_absorption_at_1_per_μm_eV": 8.49, "onset_above_band_gap_eV": 0.82, "onset_of_direct_absorption_at_10_per_μm_eV": 9.14, "direct_absorption_at_589_nm_per_μm": 0, "efficiency_of_an_ideal_solar_cell_0.5_μm_thick_by_direct_absorption_percent": 0.0}, "structure": {"cell": {"a": 5.326, "b": 7.435, "c": 9.003, "alpha": 92.86, "beta": 96.16, "gamma": 107.71}, "sites": [["Ca", "1a", 0, 0, 0], ["Ca", "1h", 0.5, 0.5, 0.5], ["S", "2i", 0.0013, 0.3589, 0.7358], ["S", "2i", 0.3476, 0.7396, 0.8136], ["O", "2i", 0.0806, 0.7938, 0.1697], ["O", "2i", 0.1459, 0.8323, 0.8194], ["O", "2i", 0.1517, 0.3217, 0.6198], ["O", "2i", 0.2071, 0.5634, 0.3162], ["O", "2i", 0.2116, 0.5225, 0.8563], ["O", "2i", 0.4251, 0.7237, 0.6654], ["O", "2i", 0.4338, 0.194, 0.0669]], "relaxed_in": "r²SCAN", "starting_structure": "a guess, made by putting other elements into another crystal's structure, and relaxing or resizing it with learned potentials"}, "ground_state": {"method": "r²SCAN", "program": "dft", "energy_above_hull_meV_per_atom": 0, "magnetic_order": "none"}, "notes_on_the_results": {"notes": ["Every transition is moved up by 1.14 eV, which makes the least direct gap 7.70 eV, as in HSE06. The band gap in HSE06 is 7.68 eV, and without phonons nothing is absorbed between the two.", "The transition across r²SCAN's least direct gap, at Γ, is forbidden or nearly so: its Kane energy 2|p|²/m is under 0.01 eV. The first transition at that point whose mean Kane energy is 1 eV or more lies 1.78 eV higher.", "Direct absorption that is under 1 per μm, but can still matter in a thick piece, begins at the least direct gap of 7.70 eV.", "Some polarisation reaches 1 per μm at 8.44 eV, and at 8.74 eV all of them do, a spread of 0.30 eV. The first polarisation lies at 38° from a and the last at 45° from b, 90° apart.", "Up to 15 eV, the mean ε₂, smoothed, has peaks of 3.0 at 10.5 eV and 3.1 at 11.6 eV."]}, "run_times": {"this_property": ["HSE06 single point with band energies (20 atoms, 24 k-points, bands at 5 k-points): 21 s on 16 vCPUs (AMD EPYC).", "r²SCAN single point with independent-particle optics, 2 runs (20 atoms, 60 k-points): 20 s (1 k-point for the optics, 60 empty bands) and 3.3 min (88 empty bands) on 16 vCPUs (AMD EPYC).", "Together these used 63 vCPU-minutes."]}}